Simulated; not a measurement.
{"formula": "ScPd12Bi3", "space_group": "P4/mmm", "property": "orbital make-up of the electronic states", "method": {"name": "r²SCAN, with Löwdin's projections of the states", "program": "our DFT code", "known_error": "In our tests on 61 crystals, our DFT code and VASP agreed within 0.05 eV on a centre and 1 point on a share nine times in ten, but another choice of orbitals often changes a share by 10 to 60% of itself, and typically moves a centre by 0.1 eV, or by 0.3 for an early metal's d and 0.7 for a metal's p."}, "notes": ["Our DFT code projects the states on free atoms' orbitals, made orthogonal by Löwdin's method, and our own script averages over energy, so counts and shares are approximate.", "A shell's centre is the mean energy of the middle 80% of its filled states, over all its element's atoms, and its marks are the means around their 10% and 90% points. Its count includes its share of the bonds, so a formally empty shell has one too.", "Energies are from the Fermi level, and states are counted down to −12 eV, or −17 for Sc 3d, Bi 6s and Bi 6p. A shell may have gaps between its marks, so its centre is a mean and needn't be a level. Weight in a distant band can pull a mark far out, and the centre too.", "Densities of states are of both spins, and are converged to about 5%, except beside narrow peaks and in dips. Those at the Fermi level are averaged over about 0.1 eV, so beside a steep edge they take in its tail.", "The rest of the states lies in shells that aren't named, such as most elements' outer s, or in no orbital, as between the atoms. Most metals' empty p shells aren't projected on, so their neighbours' counts and shares take in part of that weight.", "The d shell of Sc is wide enough to take in part of the neighbours' states, so its weight in the filled states and at the Fermi level can be too high.", "These states are calculated without spin–orbit coupling, which would split Bi 6p."], "values": {"filled_shells": {"Sc 3d": {"electrons_per_atom": 1.6, "centre_eV": -2.91, "lower_mark_eV": -4.8, "upper_mark_eV": -1.1}, "Pd 4d": {"electrons_per_atom": 9.3, "centre_eV": -2.98, "lower_mark_eV": -4.7, "upper_mark_eV": -1.3}, "Bi 6s": {"electrons_per_atom": 1.7, "centre_eV": -11.52, "lower_mark_eV": -12.8, "upper_mark_eV": -2.8}, "Bi 6p": {"electrons_per_atom": 3.0, "centre_eV": -4.75, "lower_mark_eV": -6.3, "upper_mark_eV": -1.2}}, "states_at_the_fermi_level_per_eV_per_atom": 0.55, "mean_states_per_eV_per_atom_in_ranges_from_the_fermi_level": {"−1.5 to 0 eV": 0.63, "−0.3 to 0 eV": 0.29, "0 to 0.3 eV": 0.65, "0 to 1.5 eV": 0.47}, "shares_at_the_fermi_level_percent": {"Pd 4d": 52, "Bi 6p": 29, "Sc 3d": 3, "Bi 6s": 2, "the rest": 14}, "states_at_the_fermi_level_per_eV_per_atom_of_its_element": {"Sc 3d": 0.27, "Pd 4d": 0.38, "Bi 6s": 0.047, "Bi 6p": 0.86}}, "structure": {"cell": {"a": 4.072, "c": 16.246}, "sites": [["Sc", "1a", 0, 0, 0], ["Pd", "1c", 0.5, 0.5, 0], ["Pd", "1d", 0.5, 0.5, 0.5], ["Pd", "2h", 0.5, 0.5, 0.2487], ["Pd", "4i", 0, 0.5, 0.1185], ["Pd", "4i", 0, 0.5, 0.373], ["Bi", "1b", 0, 0, 0.5], ["Bi", "2g", 0, 0, 0.2439]], "relaxed_in": "r²SCAN", "starting_structure": "a calculated one from the Alexandria database"}, "ground_state": {"method": "r²SCAN", "program": "our DFT code", "energy_above_hull_meV_per_atom": 16, "magnetic_order": "none"}, "notes_on_the_results": {"notes": ["Within 1.5 eV of the Fermi level the density of states, per eV and atom and averaged over about 0.1 eV, is highest (1.24) at the lower end of that range. Within 1.5 eV of the Fermi level it is lowest (0.19) at −0.30 eV."]}, "run_times": {"this_property": ["Our DFT code, r²SCAN single point with density of states (16 atoms, 243 k-points, 1,024-point k-mesh for the density of states): 35 s on 16 vCPUs (AMD EPYC)."]}}